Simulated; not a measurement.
{"formula": "ZrVO4F", "space_group": "C2/m", "property": "infrared spectrum", "method": {"name": "r²SCAN, from the harmonic vibrations at Γ and the Born charges", "program": "dft", "known_error": "In our tests of r²SCAN on 200 measured infrared and Raman lines of 41 crystals, half of the frequencies were within 1.6% and nine in ten within 7%, soft ones worst, but no intensity was compared with a measurement."}, "notes": ["By symmetry, the optical modes are 13Ag + 8Bg, seen in Raman spectra alone; and 7Au + 11Bu, seen in infrared spectra alone.", "Only a few kinds of bond are examined in naming a mode's motion, so it may also stretch others.", "The lines are at their harmonic, transverse frequencies. Stability away from Γ wasn't calculated. Intensities are areas, averaged over directions and for a mole of the formula as it's written. A relative one has the largest as 100, and is null where symmetry forbids the line. Brackets give the direction of the field that is absorbed. Only the main shares of the kinetic energy are given.", "The remaining notes are on the crystal's structure and ground state.", "In our tests on thirteen oxides of pentavalent V, the gap in r²SCAN was from 13% narrower than the measured one to 30% wider, and more often wider."], "caution": "Some of these results are doubtful; see the notes after them.", "structure": {"cell": {"a": 9.01, "b": 6.784, "c": 6.507, "beta": 108.56}, "sites": [["Zr", "4i", 0.2148, 0, 0.1036], ["V", "4i", 0.3476, 0, 0.71], ["O", "4i", 0.252, 0, 0.4448], ["O", "4i", 0.4578, 0, 0.2356], ["O", "8j", 0.2061, 0.3087, 0.1509], ["F", "4i", 0.0165, 0, 0.8296]], "relaxed_in": "r²SCAN", "starting_structure": "a calculated one from the Alexandria database"}, "values": {"infrared_active_lines": 18, "strongest_line_cm-1": 709, "its_intensity_km_per_mol": 2111, "total_intensity_km_per_mol": 9162, "highest_polar_longitudinal_frequency_cm-1": 1070, "lines": [{"frequency_cm-1": 74, "symmetry": "Au (∥ b)", "relative_intensity": 0, "raman_active": false, "kinetic_energy": "O 75%, F 21%", "motion": "turns VO₄ groups"}, {"frequency_cm-1": 84, "symmetry": "Bg", "relative_intensity": null, "raman_active": true, "kinetic_energy": "F 77%, O 16%"}, {"frequency_cm-1": 104, "symmetry": "Ag", "relative_intensity": null, "raman_active": true, "kinetic_energy": "O 59%, Zr 32%", "motion": "turns VO₄ groups"}, {"frequency_cm-1": 137, "symmetry": "Bg", "relative_intensity": null, "raman_active": true, "kinetic_energy": "O 86%"}, {"frequency_cm-1": 137, "symmetry": "Bg", "relative_intensity": null, "raman_active": true, "kinetic_energy": "O 41%, Zr 39%, V 16%"}, {"frequency_cm-1": 160, "symmetry": "Ag", "relative_intensity": null, "raman_active": true, "kinetic_energy": "Zr 52%, O 34%"}, {"frequency_cm-1": 183, "symmetry": "Au (∥ b)", "relative_intensity": 3, "raman_active": false, "kinetic_energy": "F 49%, O 45%"}, {"frequency_cm-1": 188, "symmetry": "Ag", "relative_intensity": null, "raman_active": true, "kinetic_energy": "Zr 32%, O 31%, V 30%", "motion": "shifts VO₄ groups"}, {"frequency_cm-1": 190, "symmetry": "Bu (⊥ b)", "relative_intensity": 21, "raman_active": false, "kinetic_energy": "F 40%, O 31%, Zr 21%"}, {"frequency_cm-1": 191, "symmetry": "Bg", "relative_intensity": null, "raman_active": true, "kinetic_energy": "O 68%, F 15%", "motion": "turns VO₄ groups"}, {"frequency_cm-1": 216, "symmetry": "Bu (⊥ b)", "relative_intensity": 38, "raman_active": false, "kinetic_energy": "Zr 49%, O 34%"}, {"frequency_cm-1": 234, "symmetry": "Au (∥ b)", "relative_intensity": 19, "raman_active": false, "kinetic_energy": "O 46%, Zr 37%"}, {"frequency_cm-1": 250, "symmetry": "Au (∥ b)", "relative_intensity": 4, "raman_active": false, "kinetic_energy": "O 90%", "motion": "bends VO₄ groups"}, {"frequency_cm-1": 256, "symmetry": "Ag", "relative_intensity": null, "raman_active": true, "kinetic_energy": "Zr 41%, O 37%"}, {"frequency_cm-1": 261, "symmetry": "Bu (⊥ b)", "relative_intensity": 9, "raman_active": false, "kinetic_energy": "O 55%, Zr 21%"}, {"frequency_cm-1": 289, "symmetry": "Ag", "relative_intensity": null, "raman_active": true, "kinetic_energy": "O 47%, V 29%, F 22%"}, {"frequency_cm-1": 300, "symmetry": "Bu (⊥ b)", "relative_intensity": 8, "raman_active": false, "kinetic_energy": "O 77%", "motion": "turns VO₄ groups"}, {"frequency_cm-1": 309, "symmetry": "Bg", "relative_intensity": null, "raman_active": true, "kinetic_energy": "O 64%, Zr 27%", "motion": "stretches Zr–O"}, {"frequency_cm-1": 309, "symmetry": "Au (∥ b)", "relative_intensity": 7, "raman_active": false, "kinetic_energy": "O 60%, V 23%", "motion": "stretches Zr–O"}, {"frequency_cm-1": 313, "symmetry": "Bg", "relative_intensity": null, "raman_active": true, "kinetic_energy": "O 65%, V 22%", "motion": "bends VO₄ groups"}, {"frequency_cm-1": 325, "symmetry": "Bu (⊥ b)", "relative_intensity": 4, "raman_active": false, "kinetic_energy": "O 68%, F 16%", "motion": "bends VO₄ groups"}, {"frequency_cm-1": 325, "symmetry": "Ag", "relative_intensity": null, "raman_active": true, "kinetic_energy": "O 40%, F 25%, Zr 24%"}, {"frequency_cm-1": 347, "symmetry": "Ag", "relative_intensity": null, "raman_active": true, "kinetic_energy": "O 73%, V 18%", "motion": "bends VO₄ groups"}, {"frequency_cm-1": 357, "symmetry": "Au (∥ b)", "relative_intensity": 0, "raman_active": false, "kinetic_energy": "O 89%", "motion": "bends VO₄ groups"}, {"frequency_cm-1": 396, "symmetry": "Bu (⊥ b)", "relative_intensity": 2, "raman_active": false, "kinetic_energy": "O 64%, V 28%", "motion": "bends VO₄ groups"}, {"frequency_cm-1": 408, "symmetry": "Bg", "relative_intensity": null, "raman_active": true, "kinetic_energy": "O 84%", "motion": "bends VO₄ groups"}, {"frequency_cm-1": 408, "symmetry": "Ag", "relative_intensity": null, "raman_active": true, "kinetic_energy": "O 63%, F 31%", "motion": "bends VO₄ groups"}, {"frequency_cm-1": 416, "symmetry": "Bu (⊥ b)", "relative_intensity": 21, "raman_active": false, "kinetic_energy": "F 68%, O 19%", "motion": "stretches Zr–F"}, {"frequency_cm-1": 452, "symmetry": "Ag", "relative_intensity": null, "raman_active": true, "kinetic_energy": "O 73%, V 18%", "motion": "bends VO₄ groups"}, {"frequency_cm-1": 486, "symmetry": "Bu (⊥ b)", "relative_intensity": 13, "raman_active": false, "kinetic_energy": "O 57%, V 27%", "motion": "bends VO₄ groups"}, {"frequency_cm-1": 488, "symmetry": "Ag", "relative_intensity": null, "raman_active": true, "kinetic_energy": "F 85%", "motion": "stretches Zr–F"}, {"frequency_cm-1": 709, "symmetry": "Au (∥ b)", "relative_intensity": 100, "raman_active": false, "kinetic_energy": "O 67%, V 33%", "motion": "stretches V–O antisymmetrically"}, {"frequency_cm-1": 783, "symmetry": "Bu (⊥ b)", "relative_intensity": 91, "raman_active": false, "kinetic_energy": "O 69%, V 30%", "motion": "stretches V–O antisymmetrically"}, {"frequency_cm-1": 802, "symmetry": "Bg", "relative_intensity": null, "raman_active": true, "kinetic_energy": "O 76%, V 24%", "motion": "stretches V–O antisymmetrically"}, {"frequency_cm-1": 816, "symmetry": "Ag", "relative_intensity": null, "raman_active": true, "kinetic_energy": "O 70%, V 30%", "motion": "stretches V–O antisymmetrically"}, {"frequency_cm-1": 861, "symmetry": "Ag", "relative_intensity": null, "raman_active": true, "kinetic_energy": "O 64%, V 35%", "motion": "stretches V–O antisymmetrically"}, {"frequency_cm-1": 931, "symmetry": "Bu (⊥ b)", "relative_intensity": 60, "raman_active": false, "kinetic_energy": "O 80%, V 19%", "motion": "stretches V–O"}, {"frequency_cm-1": 952, "symmetry": "Bu (⊥ b)", "relative_intensity": 35, "raman_active": false, "kinetic_energy": "O 89%", "motion": "stretches V–O"}, {"frequency_cm-1": 967, "symmetry": "Ag", "relative_intensity": null, "raman_active": true, "kinetic_energy": "O 99%", "motion": "stretches V–O symmetrically"}]}, "ground_state": {"method": "r²SCAN", "program": "dft", "energy_above_hull_meV_per_atom": 0, "magnetic_order": "none"}, "notes_on_the_results": {"notes": ["The second strongest line, at 783 cm⁻¹, is 91% as strong as the strongest, so a small error could make them change places.", "The Born charges, as means over directions and each element's atoms, are 6.27 for Zr, 4.36 for V, −2.30 for O and −1.44 for F. A line's dipole needn't follow from the mean Born charges, since their principal values run from −5.08 to −0.70 for O and from −2.59 to −0.80 for F."]}, "run_times": {"this_property": ["r²SCAN DFPT Γ-point phonons, permittivity and Born charges with their ground state (14 atoms, 48 k-points, further k-points of its own for the field's response): 21 s on 16 vCPUs (AMD EPYC)."]}}